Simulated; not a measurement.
{"formula": "Cu3As4O6F6", "space_group": "I23", "property": "electric field gradients and quadrupole couplings", "method": {"name": "r²SCAN+U (U = 3 eV on Cu)", "program": "dft", "known_error": "In our tests on 74 crystals, none a known magnet or with a U, 83 quadrupole couplings lay typically 10% from the measured ones, but small ones can be far off, and in four salts with nearly degenerate d orbitals Fe's Mössbauer splittings were mostly 1.6 to 3 times too large."}, "notes": ["The gradients are for atoms at rest. Vzz is the tensor's principal value of largest size. A coupling is the size of eQVzz/h, for the isotope's tabulated quadrupole moment Q (Stone, IAEA, INDC(NDS)-0833, 2021).", "The gradients are those of the magnetic state, whose order, uneven filling of the orbitals or slight distortion can give a site a gradient or an asymmetry that the structure's symmetry forbids. Where it makes a site's atoms differ, the largest is given. An NQR line leaves out the hyperfine field of that order, which would split it.", "The remaining notes are on the crystal's structure and ground state.", "In our tests on ten oxides and oxychlorides of divalent Cu, the gap in r²SCAN with a U missed measured ones by 0.4 eV on average, and was from 1.0 too narrow to 0.4 too wide.", "r²SCAN+U can choose the wrong magnetic order, or give one to a crystal that really has none.", "With a U, an order of the d orbitals can distort a crystal far more than it really does."], "caution": "Some of these results are doubtful; see the notes after them.", "structure": {"cell": {"a": 8.007}, "sites": [["Cu", "6b", 0, 0.5, 0.5], ["As", "8c", 0.1462, 0.1462, 0.1462], ["O", "12d", 0.2382, 0, 0], ["F", "12e", 0.2664, 0.5, 0]], "relaxed_in": "r²SCAN+U (U = 3 eV on Cu)", "starting_structure": "a calculated one from the Alexandria database"}, "values": {"sites": {"Cu": {"Vzz_1e21_V_per_m2": 24.6, "asymmetry": 0.24, "Vzz_axis": "along ⟨100⟩ (towards a neighbouring F)", "isotope": "63Cu", "quadrupole_coupling_size_MHz": 131, "highest_NQR_line_MHz": 66.2}, "As": {"Vzz_1e21_V_per_m2": -28.3, "asymmetry": 0.0, "isotope": "75As", "quadrupole_coupling_size_MHz": 213, "highest_NQR_line_MHz": 106}, "O": {"Vzz_1e21_V_per_m2": 11.9, "asymmetry": 0.83, "isotope": "17O", "quadrupole_coupling_size_MHz": 7.38, "highest_NQR_line_MHz": 2.01}, "F": {"Vzz_1e21_V_per_m2": 12.1, "asymmetry": 0.04}}}, "ground_state": {"method": "r²SCAN+U", "program": "dft", "energy_above_hull_meV_per_atom": 30, "magnetic_order": "antiferromagnetic"}, "notes_on_the_results": {"notes": ["By Löwdin's projections, Cu's d orbitals hold 9.16 electrons, and dxy + dx²−y² − (dxz + dyz)/2 − dz² is +0.77, with z along the axis of Vzz. These counts move charge from anions to cations, so they compare only between sites with like neighbours, and to about 0.03 electron. A positive imbalance makes Vzz more positive, but uneven p orbitals, which aren't counted, often outweigh it.", "Where the asymmetry is near 1, Vzz's sign and axis say little.", "The remaining notes are on the crystal's structure and ground state.", "The crystal's relaxation began in space group I-43m with 19 atoms in the primitive cell, and didn't keep that symmetry.", "The electrons with a U may settle in several states, and this is the lowest that a search found in this cell."]}, "run_times": {"this_property": ["r²SCAN+U single point with electric field gradients (38 atoms, 108 k-points, spin-polarised): 37 s on 16 vCPUs (AMD EPYC).", "r²SCAN+U single point (38 atoms, 108 k-points, spin-polarised): 57 s on 16 vCPUs (AMD EPYC).", "Together these used 25 vCPU-minutes."]}}